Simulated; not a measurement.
{"formula": "RuSeS", "space_group": "P2_13", "property": "piezoelectric response", "method": {"name": "r²SCAN, from the Berry phases and stresses of strained cells, the Born charges and the vibrations at Γ, at 0 K", "program": "dft", "known_error": "In our tests of r²SCAN on three crystals like wurtzite, d₃₃ was 2 to 20% from the measured one, and a soft crystal's coefficients, or those whose electrons' and atoms' parts largely cancel, can be much further off."}, "notes": ["The coefficients are the independent ones of one domain, in Voigt's notation, with x along a and y in the plane of a and b. e is for a held strain, and d for a free crystal. Both change sign in the inverted crystal."], "caution": "Some of these results are doubtful; see the notes after them.", "values": {"largest_longitudinal_e_C_per_m2": 0.04, "largest_longitudinal_d_pC_per_N": 0.2, "largest_shear_d_pC_per_N": 0.4, "size_of_hydrostatic_d_pC_per_N": 0.0, "largest_longitudinal_g_mV_m_per_N": 1.4, "largest_thickness_coupling_k2_percent": 0.0, "largest_shear_thickness_coupling_k2_percent": 0.0, "largest_clamped_film_e31f_C_per_m2": 0.05, "largest_harvesting_figure_GPa": 0.01, "e_C_per_m2": {"e14": 0.04}, "d_pC_per_N": {"d14": 0.4}, "elastic_constants_GPa": {"C11": 377, "C12": 58.6, "C44": 93.0}}, "structure": {"cell": {"a": 5.804}, "sites": [["Ru", "4a", 0.008, 0.008, 0.008], ["Se", "4a", 0.3821, 0.3821, 0.3821], ["S", "4a", 0.6151, 0.6151, 0.6151]], "relaxed_in": "r²SCAN", "starting_structure": "a calculated one from the Materials Project"}, "ground_state": {"method": "r²SCAN", "program": "dft", "energy_above_hull_meV_per_atom": 18, "magnetic_order": "none"}, "notes_on_the_results": {"notes": ["The longitudinal e is largest in size along [111], at +0.04 C/m². Of that, +0.06 comes from the electrons with the atoms held, and −0.02 from the atoms' shifts.", "A plate's most nearly longitudinal thickness vibration has a coupling k² of under 0.1%, however the plate is cut. A shear thickness vibration's k² is under 0.1% in any cut.", "In a film that its substrate holds in the plane, the transverse coefficient e₃₁,f, which is the charge on its faces for a stretch in the plane, is up to 0.05 C/m² in size, with the film's normal along (x, y, z) = (0.38, 0.38, 0.84). The harvesting figure e₃₁,f²/ε is under 0.1 GPa.", "In size, the largest longitudinal d is 0.2 pC/N, along [111]. The largest voltage coefficient g of a plate with electrodes on its faces, which is d over the free crystal's permittivity, both along its normal, is 1.4 mV m/N, along [111]. The largest shear coefficient of any cut is 0.4 pC/N in size, with the field along [001], and the shear in the plane normal to the field. The crystal isn't polar, so an equal pressure on all sides gives no polarisation.", "No total e here reaches 0.1 C/m², and two programs' values can differ by 0.02 C/m², so e and the figures that follow from it are rough.", "The remaining notes are on the crystal's structure and ground state.", "At its size, the gap in r²SCAN is typically 20 to 40% too narrow, by our tests, and can be under half the real one."]}, "run_times": {"this_property": ["r²SCAN DFPT Γ-point phonons, permittivity and Born charges with their ground state (12 atoms, 108 k-points, further k-points of its own for the field's response): 2.1 min on 4 vCPUs (Intel Xeon 6975P-C).", "r²SCAN single point with Berry-phase polarisation, 3 runs (12 atoms, 6×6×6 k-mesh): 13 to 41 s each on 4 vCPUs (AMD EPYC), summing to 91 s.", "Together these used 15 vCPU-minutes."]}}